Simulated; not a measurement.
{"formula": "Y3FeAl3Ge2", "space_group": "P-62m", "property": "magnetocrystalline anisotropy and orbital moments", "method": {"name": "r²SCAN with spin–orbit coupling, by second variation with a local stand-in for r²SCAN's exchange–correlation kernel in the spins' response", "program": "dft", "known_error": "On 20 ferromagnetic metals in our tests, given their measured structures and orders, it had the measured easy direction for 15 and the anisotropy constant within a factor of two for 10, but another order can reverse its sign."}, "notes": ["Orbital moments are means over a site's atoms, within atomic spheres, in second variation, and positive where parallel to the atom's spin.", "The finest k-mesh has 512 points, with 191 empty bands and a smearing of 0.05 eV.", "The anisotropy is for 0 K, and includes the dipolar energy. We haven't tested the orbital moments against measurements.", "The remaining notes are on the crystal's structure and ground state.", "r²SCAN can give a metal moments that are too large, or that the real one lacks, and can choose the wrong order."], "caution": "Some of these results are doubtful; see the notes after them.", "values": {"anisotropy_constant_MJ_per_m3": -0.04, "anisotropy_energy_meV_per_magnetic_atom": -0.044, "easy_plane_at_right_angles_to": "c", "direction_is_clear_of_the_k_point_error": false, "orbital_moments_μB": {"spins along c": {"Fe": 0.056}, "spins along a": {"Fe": 0.04}}}, "structure": {"cell": {"a": 6.966, "c": 4.176}, "sites": [["Y", "3f", 0.4087, 0, 0], ["Fe", "1a", 0, 0, 0], ["Al", "3g", 0.775, 0, 0.5], ["Ge", "2d", "1/3", "2/3", 0.5]], "relaxed_in": "r²SCAN", "starting_structure": "a calculated one from the Alexandria database"}, "ground_state": {"method": "r²SCAN", "program": "dft", "energy_above_hull_meV_per_atom": 0, "magnetic_order": "antiferromagnetic"}, "notes_on_the_results": {"notes": ["In the calculated order, spins are opposed in all of the Fe–Fe pairs at 4.18 Å. The real crystal's pattern can be another.", "Spin–orbit coupling is added to the collinear state by second variation. In r²SCAN the spin moments within atomic spheres are Y ±0.05, Fe ±2.08 μB. Without spin–orbit coupling, and on a rough k-mesh, the gap is about 0.2 eV, though the ground state's bands touch or overlap between its points.", "The spins come out lying in the plane at right angles to c. Along c they cost 0.044 meV per magnetic atom more, so K = −0.040 MJ/m³, to within about 0.002 from the k-points and their smearing. K is less than semilocal functionals usually miss by in an insulator, so which direction is easier isn't settled.", "In meV per magnetic atom, the energy along a less that along c is made of −0.0335 from spin–orbit coupling in second variation and −0.0105 from the dipolar fields of every atom's moment, an anion's too (without a sample's shape). Half the change in each element's spin–orbit energy is Y −0.0883, Fe +0.0425, Al −0.0023, Ge +0.0098. That splits what two elements cause together equally between them, and would add up to the first part if second order were exact."]}, "run_times": {"this_property": ["r²SCAN single point with force-theorem magnetic anisotropy (18 atoms, 4×4×4 k-mesh, spin-polarised): 2.4 min on 4 vCPUs (AMD EPYC).", "r²SCAN single point with force-theorem magnetic anisotropy (18 atoms, 4×4×4 k-mesh, 8×8×8 k-mesh for the non-self-consistent bands, spin-polarised): 2.2 min on 16 vCPUs (AMD EPYC).", "pymatgen, Ewald sums of magnetic dipoles: 1 s on 4 vCPUs (AMD EPYC).", "Together these used 44 vCPU-minutes."]}}